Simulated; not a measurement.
{"formula": "Ag2PdF4", "space_group": "I4/mmm", "property": "effective masses", "method": {"name": "r²SCAN without spin–orbit coupling or phonons, as the bare bands' conductivity masses, averaged over each edge's carriers at 300 K", "program": "The DFT code and BoltzTraP2 26.3.1"}, "notes": ["A carrier's mass is the harmonic mean over directions.", "The distance to the next band is the least at one k-point, among the states within 0.1 eV of the edge.", "Coordinates of k are in the reciprocal axes of the conventional cell.", "The remaining notes are on the crystal's structure and ground state.", "r²SCAN puts Cu's and Ag's filled d levels too high, so such a compound's gap is typically 1 to 2 eV too narrow, and can close."], "caution": "Some of these results are doubtful; see the notes after them.", "structure": {"cell": {"a": 5.867, "c": 6.097}, "sites": [["Ag", "4d", 0, 0.5, 0.25], ["Pd", "2a", 0, 0, 0], ["F", "8h", 0.2377, 0.2377, 0]], "relaxed_in": "r²SCAN", "starting_structure": "a calculated one from the Alexandria database"}, "values": {"electron_mass_mₑ": 0.84, "electron_masses_by_direction_mₑ": {"in the ab plane": 0.76, "along c": 1.1}, "electron_density_of_states_mass_mₑ": 0.83, "effective_density_of_conduction_states_at_300_K_per_cm3": 1.9e+19, "conduction_bottom_at": "Γ", "distance_to_the_next_conduction_band_eV": 0.38, "hole_mass_mₑ": 3.5, "hole_masses_by_direction_mₑ": {"in the ab plane": 2.9, "along c": 6.6}, "hole_density_of_states_mass_mₑ": 6.1, "effective_density_of_valence_states_at_300_K_per_cm3": 3.8e+20, "valence_top_at": "zone-boundary point k = (0.5, 0.5, 0)", "distance_to_the_next_valence_band_eV": 0.01}, "ground_state": {"method": "r²SCAN", "program": "dft", "energy_above_hull_meV_per_atom": 39, "magnetic_order": "none"}, "notes_on_the_results": {"notes": ["The gap of these bands, 1.94 eV, is well under HSE06's with spin–orbit coupling, 3.24, so their edges may be other states than the real ones, or have other shapes.", "The remaining notes are on the crystal's structure and ground state.", "The crystal lies 39 meV per atom above another structure of this formula, one built by analogy with a form of Ag₂NiF₄, in space group P2_1/c."], "on_the_method": {"known_error": "We have no test on bands as narrow as its holes', whose masses depend strongly on the functional, and whose real carriers often hop as small polarons."}}, "run_times": {"this_property": ["r²SCAN single point with band energies, 5 runs (7 atoms, 5×5×5 k-mesh): from 8 s (bands at 59 k-points) to 16 s (bands at 320 k-points) on 4 vCPUs (AMD EPYC), summing to 64 s.", "BoltzTraP2, band interpolation and Boltzmann transport (7 atoms, 10 bands, 563 irreducible k-points): 13 s on 4 vCPUs (Intel Xeon).", "Together these used 5.1 vCPU-minutes."]}}